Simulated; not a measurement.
{"formula": "Rh4IrCu", "space_group": "C2/m", "property": "plasma frequency and Fermi velocity", "method": {"name": "r²SCAN", "program": "The DFT code and BoltzTraP2 26.3.1", "known_error": "In our tests on 28 metals, its plasma frequencies missed the measured ones by 13% in the median and were mostly too high, most of all in the magnets Fe and FeSn, at 1.7 and 2.6 times the measured."}, "notes": ["These are the figures of the magnetic order that is given, and can change much with that order.", "The remaining notes are on the crystal's structure and ground state.", "The magnetic orders were compared without spin–orbit coupling, which is strong on Rh, and can change which is lowest."], "caution": "Some of these results are doubtful; see the notes after them.", "values": {"plasma_frequency_eV": null, "rms_fermi_velocity_1e5_m_per_s": null, "resistivity_times_mean_free_path_1e-16_ohm_m2": null, "spin_polarisation_of_current_percent": null}, "structure": {"cell": {"a": 8.472, "b": 3.783, "c": 5.342, "beta": 108.36}, "sites": [["Rh", "4i", 0.3322, 0, 0.1654], ["Rh", "4i", 0.3346, 0, 0.6649], ["Ir", "2a", 0, 0, 0], ["Cu", "2c", 0, 0, 0.5]], "relaxed_in": "r²SCAN", "starting_structure": "a calculated one from the Alexandria database"}, "ground_state": {"method": "r²SCAN", "program": "dft", "energy_above_hull_meV_per_atom": 70, "magnetic_order": "ferromagnetic"}, "notes_on_the_results": {"notes": ["The sums over the Fermi surface are at 300 K, without spin–orbit coupling. The plasma frequency is Drude's, unscreened. All electrons are taken to have one mean free path λ, which isn't calculated. Correlations that make electrons heavier are left out. The figures below failed a check, so they are only a guide, and aren't given as values.", "The plasma frequency is 5.64 eV at 8° from the normal to the ab plane, 4.57 along b and 4.40 at 8° from a, with a root mean square of 4.90. The root-mean-square velocity is 3.25 × 10⁵ m/s.", "The resistivity times λ is 6.07 × 10⁻¹⁶ Ω m² at 9° from c, 8.15 along b and 8.89 at 9° from the normal to the bc plane, with a harmonic mean of 7.50.", "The mean plasma frequency is 3.60 eV for the majority spin and 3.32 eV for the minority spin, which add in squares. In these sums the two spins have 0.54 and 0.64 states per eV and atom, with root-mean-square velocities of 3.54 and 2.98 × 10⁵ m/s. With one relaxation time, the current's spin polarisation is 8%, in favour of the majority spin.", "These figures fail our check of the slopes at some points, where the interpolated ones are about 6% too shallow.", "The remaining notes are on the crystal's structure and ground state.", "DFT often gives a metal weak moments that the real one lacks, so this one's may not be real."]}, "run_times": {"this_property": ["r²SCAN single point with band energies, 40 runs (6 atoms, 972 k-points, spin-polarised): from 17 s (bands at 592 k-points) to 52 s (bands at 626 k-points) on 16 vCPUs (Intel Xeon), summing to 19 min.", "BoltzTraP2, band interpolation and Boltzmann transport, 3 runs (6 atoms, 17 bands): from 9 s (262 irreducible k-points) to 35 s (1,842 irreducible k-points) on 4 vCPUs (AMD EPYC), summing to 55 s.", "BoltzTraP2, band interpolation and Boltzmann transport, 2 runs (6 atoms, 17 bands): 63 s (4,730 irreducible k-points) and 9.7 min (14,394 irreducible k-points) on 32 vCPUs.", "Together these used 11 vCPU-hours."]}}